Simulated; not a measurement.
{"series": "decomposition of an adsorbed fragment, as the crystal changes (reaction: Ga(CH₃)₂* → GaCH₃* + CH₃*; face: (10-10); cover of the other sites: none; site: two bonded surface atoms; group's atom: the anion; other atom's group: H)", "what_changes": "the crystal", "about": "These values are gathered from the members' own records, and the series may have further members that aren't given here. A pair of members is compared in the methods that have both. The methods disagree on it if two put it in opposite orders, each by more than any stated margin, and it's otherwise too close to tell if one is within that margin. Signs are counted likewise. A percentage is null where the mean size is within the margin. Agreement between methods doesn't show that they're right.", "quantities": [{"quantity": "the barrier from the lowest earlier minimum on the surface to the saddle, in eV", "methods_and_checks": ["Plane-wave PAW DFT on slabs in the DFT code, with no zero-point terms. A learned potential proposed the structures, r²SCAN+rVV10 converged them, and any other method is a single point on those. This sort of step missed our check against measurements. Against a barrier that we estimated from the measured lifetime of SiH₃ on Si(001) and an assumed prefactor, with zero-point terms added and the lowest of our mechanisms, r²SCAN+rVV10 was 0.34 eV too low (36% of its size). On the same structures the error was 0.34 eV (37%) in HSE06-D3(BJ), 0.53 eV (56%) in rev-vdW-DF2, 0.40 eV (43%) in RPBE. RPBE has no dispersion term, so can put a state that dispersion binds, as it does a large adsorbed molecule, far too high. The methods' agreement is therefore also counted without it."], "members": [{"member": "AlN, at two bonded surface atoms (Al–H and N–Ga(CH₃)₂)", "r²SCAN+rVV10": 0.23, "HSE06-D3(BJ)": 0.28, "rev-vdW-DF2": 0.21, "RPBE": 0.28, "ωB97M-V": 0.26}, {"member": "GaN, at two bonded surface atoms (Ga–H and N–Ga(CH₃)₂)", "r²SCAN+rVV10": 0.2, "HSE06-D3(BJ)": 0.19, "rev-vdW-DF2": 0.27, "RPBE": 0.32, "ωB97M-V": 0.24}, {"member": "InN, at two bonded surface atoms (In–H and N–Ga(CH₃)₂)", "r²SCAN+rVV10": 0.39, "HSE06-D3(BJ)": 0.46, "rev-vdW-DF2": 0.46, "RPBE": 0.48}], "agreement": {"margin": 0.03, "all methods but RPBE": {"on_each_member's_sign": {"agree": 3, "disagree": 0}, "on_each_pair's_order": {"agree": 2, "disagree": 1}}, "all methods": {"on_each_member's_sign": {"agree": 3, "disagree": 0}, "on_each_pair's_order": {"agree": 2, "disagree": 1}}, "HSE06-D3(BJ) against r²SCAN+rVV10": {"on_each_member's_sign": {"agree": 3, "disagree": 0}, "on_each_pair's_order": {"agree": 2, "disagree": 0, "too_close_to_tell": 1}, "mean_difference": 0.0367, "mean_absolute_difference_as_percent_of_the_mean_size": 15.9, "mean_absolute_difference_in_changes_between_members_as_percent_of_their_mean_size": 42.1}, "rev-vdW-DF2 against r²SCAN+rVV10": {"on_each_member's_sign": {"agree": 3, "disagree": 0}, "on_each_pair's_order": {"agree": 2, "disagree": 0, "too_close_to_tell": 1}, "mean_difference": 0.04, "mean_absolute_difference_as_percent_of_the_mean_size": 19.5, "mean_absolute_difference_in_changes_between_members_as_percent_of_their_mean_size": 47.4}, "ωB97M-V against r²SCAN+rVV10": {"on_each_member's_sign": {"agree": 2, "disagree": 0}, "on_each_pair's_order": {"agree": 0, "disagree": 0, "too_close_to_tell": 1}, "mean_difference": 0.035, "mean_absolute_difference_as_percent_of_the_mean_size": 16.3, "mean_absolute_difference_in_changes_between_members_as_percent_of_their_mean_size": null}, "RPBE against r²SCAN+rVV10": {"on_each_member's_sign": {"agree": 3, "disagree": 0}, "on_each_pair's_order": {"agree": 2, "disagree": 0, "too_close_to_tell": 1}, "mean_difference": 0.0867, "mean_absolute_difference_as_percent_of_the_mean_size": 31.7, "mean_absolute_difference_in_changes_between_members_as_percent_of_their_mean_size": 36.8}}}, {"quantity": "the largest rise on the whole way from the reactants to the products, any desorption included, in eV", "methods_and_checks": ["Plane-wave PAW DFT on slabs in the DFT code, with no zero-point terms. A learned potential proposed the structures, r²SCAN+rVV10 converged them, and any other method is a single point on those. This sort of step missed our check against measurements. Against a barrier that we estimated from the measured lifetime of SiH₃ on Si(001) and an assumed prefactor, with zero-point terms added and the lowest of our mechanisms, r²SCAN+rVV10 was 0.34 eV too low (36% of its size). On the same structures the error was 0.34 eV (37%) in HSE06-D3(BJ), 0.53 eV (56%) in rev-vdW-DF2, 0.40 eV (43%) in RPBE. RPBE has no dispersion term, so can put a state that dispersion binds, as it does a large adsorbed molecule, far too high. The methods' agreement is therefore also counted without it."], "members": [{"member": "AlN, at two bonded surface atoms (Al–H and N–Ga(CH₃)₂)", "r²SCAN+rVV10": 0.23, "HSE06-D3(BJ)": 0.28, "rev-vdW-DF2": 0.21, "RPBE": 0.28, "ωB97M-V": 0.26}, {"member": "GaN, at two bonded surface atoms (Ga–H and N–Ga(CH₃)₂)", "r²SCAN+rVV10": 0.2, "HSE06-D3(BJ)": 0.19, "rev-vdW-DF2": 0.27, "RPBE": 0.32, "ωB97M-V": 0.24}, {"member": "InN, at two bonded surface atoms (In–H and N–Ga(CH₃)₂)", "r²SCAN+rVV10": 0.39, "HSE06-D3(BJ)": 0.46, "rev-vdW-DF2": 0.46, "RPBE": 0.48}], "agreement": {"margin": 0.03, "all methods but RPBE": {"on_each_member's_sign": {"agree": 3, "disagree": 0}, "on_each_pair's_order": {"agree": 2, "disagree": 1}}, "all methods": {"on_each_member's_sign": {"agree": 3, "disagree": 0}, "on_each_pair's_order": {"agree": 2, "disagree": 1}}, "HSE06-D3(BJ) against r²SCAN+rVV10": {"on_each_member's_sign": {"agree": 3, "disagree": 0}, "on_each_pair's_order": {"agree": 2, "disagree": 0, "too_close_to_tell": 1}, "mean_difference": 0.0367, "mean_absolute_difference_as_percent_of_the_mean_size": 15.9, "mean_absolute_difference_in_changes_between_members_as_percent_of_their_mean_size": 42.1}, "rev-vdW-DF2 against r²SCAN+rVV10": {"on_each_member's_sign": {"agree": 3, "disagree": 0}, "on_each_pair's_order": {"agree": 2, "disagree": 0, "too_close_to_tell": 1}, "mean_difference": 0.04, "mean_absolute_difference_as_percent_of_the_mean_size": 19.5, "mean_absolute_difference_in_changes_between_members_as_percent_of_their_mean_size": 47.4}, "ωB97M-V against r²SCAN+rVV10": {"on_each_member's_sign": {"agree": 2, "disagree": 0}, "on_each_pair's_order": {"agree": 0, "disagree": 0, "too_close_to_tell": 1}, "mean_difference": 0.035, "mean_absolute_difference_as_percent_of_the_mean_size": 16.3, "mean_absolute_difference_in_changes_between_members_as_percent_of_their_mean_size": null}, "RPBE against r²SCAN+rVV10": {"on_each_member's_sign": {"agree": 3, "disagree": 0}, "on_each_pair's_order": {"agree": 2, "disagree": 0, "too_close_to_tell": 1}, "mean_difference": 0.0867, "mean_absolute_difference_as_percent_of_the_mean_size": 31.7, "mean_absolute_difference_in_changes_between_members_as_percent_of_their_mean_size": 36.8}}}, {"quantity": "the reaction energy, in eV", "methods_and_checks": ["Plane-wave PAW DFT on slabs in the DFT code, with no zero-point terms. A learned potential proposed the structures, r²SCAN+rVV10 converged them, and any other method is a single point on those. This sort of step missed our check against measurements. Against a barrier that we estimated from the measured lifetime of SiH₃ on Si(001) and an assumed prefactor, with zero-point terms added and the lowest of our mechanisms, r²SCAN+rVV10 was 0.34 eV too low (36% of its size). On the same structures the error was 0.34 eV (37%) in HSE06-D3(BJ), 0.53 eV (56%) in rev-vdW-DF2, 0.40 eV (43%) in RPBE. RPBE has no dispersion term, so can put a state that dispersion binds, as it does a large adsorbed molecule, far too high. The methods' agreement is therefore also counted without it."], "members": [{"member": "AlN, at two bonded surface atoms (Al–H and N–Ga(CH₃)₂)", "r²SCAN+rVV10": -0.2, "HSE06-D3(BJ)": -0.22, "rev-vdW-DF2": -0.17, "RPBE": -0.12, "ωB97M-V": -0.21}, {"member": "GaN, at two bonded surface atoms (Ga–H and N–Ga(CH₃)₂)", "r²SCAN+rVV10": -0.31, "HSE06-D3(BJ)": -0.37, "rev-vdW-DF2": -0.48, "RPBE": -0.38, "ωB97M-V": -0.31}, {"member": "InN, at two bonded surface atoms (In–H and N–Ga(CH₃)₂)", "r²SCAN+rVV10": -0.55, "HSE06-D3(BJ)": -0.61, "rev-vdW-DF2": -0.68, "RPBE": -0.59}], "agreement": {"margin": 0.03, "all methods but RPBE": {"on_each_member's_sign": {"agree": 3, "disagree": 0}, "on_each_pair's_order": {"agree": 3, "disagree": 0}}, "all methods": {"on_each_member's_sign": {"agree": 3, "disagree": 0}, "on_each_pair's_order": {"agree": 3, "disagree": 0}}, "HSE06-D3(BJ) against r²SCAN+rVV10": {"on_each_member's_sign": {"agree": 3, "disagree": 0}, "on_each_pair's_order": {"agree": 3, "disagree": 0}, "mean_difference": -0.0467, "mean_absolute_difference_as_percent_of_the_mean_size": 13.2, "mean_absolute_difference_in_changes_between_members_as_percent_of_their_mean_size": 11.4}, "rev-vdW-DF2 against r²SCAN+rVV10": {"on_each_member's_sign": {"agree": 3, "disagree": 0}, "on_each_pair's_order": {"agree": 3, "disagree": 0}, "mean_difference": -0.09, "mean_absolute_difference_as_percent_of_the_mean_size": 31.1, "mean_absolute_difference_in_changes_between_members_as_percent_of_their_mean_size": 57.1}, "ωB97M-V against r²SCAN+rVV10": {"on_each_member's_sign": {"agree": 2, "disagree": 0}, "on_each_pair's_order": {"agree": 1, "disagree": 0}, "mean_difference": -0.005, "mean_absolute_difference_as_percent_of_the_mean_size": 2.0, "mean_absolute_difference_in_changes_between_members_as_percent_of_their_mean_size": 9.1}, "RPBE against r²SCAN+rVV10": {"on_each_member's_sign": {"agree": 3, "disagree": 0}, "on_each_pair's_order": {"agree": 3, "disagree": 0}, "mean_difference": -0.01, "mean_absolute_difference_as_percent_of_the_mean_size": 17.9, "mean_absolute_difference_in_changes_between_members_as_percent_of_their_mean_size": 42.9}}}]}